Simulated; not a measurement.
{"formula": "SmMn(SeO3)2Cl", "space_group": "P-1", "property": "lattice thermal conductivity", "of": {"temperature_K": 600}, "method": {"name": "the phonons' Boltzmann equation with three-phonon, four-phonon and isotope scattering but none by spins, and wave-like tunnelling between branches, on forces from r²SCAN+U", "program": "Our DFT code, phono3py 4.13 and FourPhonon 1.3, with our own scripts for the force constants", "known_error": "In our tests near 300 K, some in PBEsol, crystals that were too anharmonic for this method or had imaginary modes came out at 0.3 to 4 times the measured value."}, "notes": ["The forces are those of the ferromagnetic state that was calculated, at 0 K. Heat that the spins carry is left out, and so is their scattering of phonons. That scattering would lower the lattice's part, above all where the spins are disordered. In our test at 300 K, MnF₂, MnO and MnTe, and NiO and Fe₂O₃ with a U, came out at 0.7 to 1.4 times their measured conductivities, but Cr₂O₃ at 3.4 times.", "An element's sites are numbered in the order in which the structure lists them.", "Wavevectors q are in the reciprocal axes of the conventional cell.", "Our tests of these vibrations against measurement had no crystal with a partly filled 4f shell in the core.", "The remaining notes are on the crystal's structure and ground state.", "Sm is calculated as trivalent, with its 4f electrons held in the core, so their moment and levels are left out. Its PAW file is pslibrary's, regenerated with an added f projector that was set by agreement with VASP.", "Sm's empty 4f level may really lie below the conduction band, and narrow the gap.", "In our tests on oxides of divalent Mn or Ni, the gap in r²SCAN with a U was mostly too narrow, by up to 1.8 eV.", "r²SCAN+U can choose the wrong magnetic order, or give one to a crystal that really has none."], "caution": "Some of these results are doubtful; see the notes after them.", "values": {"conductivity_W_per_m_K": null}, "structure": {"cell": {"a": 7.019, "b": 7.245, "c": 8.055, "alpha": 86.63, "beta": 71.8, "gamma": 64.28}, "sites": [["Sm", "2i", 0.1812, 0.1693, 0.4682], ["Mn", "2i", 0.1962, 0.0962, 0.9793], ["Se", "2i", 0.1796, 0.5249, 0.1827], ["Se", "2i", 0.2967, 0.7389, 0.6825], ["Cl", "2i", 0.4355, 0.851, 0.169], ["O", "2i", 0.0825, 0.2762, 0.7772], ["O", "2i", 0.0916, 0.8938, 0.5997], ["O", "2i", 0.125, 0.3156, 0.1863], ["O", "2i", 0.1727, 0.8292, 0.8987], ["O", "2i", 0.1834, 0.5234, 0.3933], ["O", "2i", 0.4469, 0.8773, 0.6136]], "relaxed_in": "r²SCAN+U (U = 1.7 eV on Mn)", "starting_structure": "a measured one from the Crystallography Open Database"}, "ground_state": {"method": "r²SCAN+U", "program": "our DFT code", "energy_above_hull_meV_per_atom": 0, "magnetic_order_without_4f_moments": "ferromagnetic", "kind_of_order_is_decided_in_this_method": false}, "notes_on_the_results": {"notes": ["The conductivity isn't settled, since at 600 K the calculated widths of its phonons are on average 9.0% of their frequencies, and we trust this perturbation theory only up to 8%. The fitted force constants give no imaginary phonon.", "The solution itself came to 0.97 W/(m K), as a mean over directions. That and the figures below may be far off, and count as no values. In our tests, crystals that were too anharmonic mostly came out at 0.4 to 0.9 times their measured conductivities, but CuI at 4 times. The force constants were fitted to the forces in 142 randomly displaced supercells, with Born charges found by perturbation theory in our DFT code with PBEsol+U, on the crystal as relaxed in that, with a U of 3.9 eV on Mn.", "By direction, the solution came to 1.09 W/(m K) along a, 0.94 along b and 1.02 along c, and its principal values are 0.84, 0.96 and 1.12. The lowest lies 22° from the normal to a and c.", "The heat capacity is 2.43 MJ/(m³ K). In displacements as large as classical thermal motion's, the cubic forces are 22% of the harmonic ones. The strongest bonds set that figure, which says little of a loosely held atom. Over all the modes, most of which carry little heat, the phonons' widths are on average 9.0% of their frequencies. Four-phonon collisions make 16% of the scattering of those that carry the heat.", "Half of the heat is carried by phonons below 38 cm⁻¹, and nine tenths below 136, in a spectrum that reaches 861 and whose widest gap runs from 548 to 696. Half is carried by free paths of over 7.6 nm, in modes that hold 0.51% of the heat capacity. Half is carried by phonons that are faster than 2.1 km/s, and half by those that live longer than 3.1 ps. These medians follow whichever modes still carry the heat, so more scattering can raise them.", "By frequency, in steps of 25 cm⁻¹ from zero, the shares of the heat are 23, 45, 12, 6, 4, 3, 2, 1 and 0%, with 5% above 225. By branch, counted from the lowest at each wavevector, the first 6 carry 25, 25, 25, 3, 3 and 1%, and the other 60 together 18%.", "These are the 8 modes with the largest shares of the heat on this mesh of 343 wavevectors, each with its number of equivalent wavevectors, its frequency, speed and lifetime, and their joint share: branch 3 at q = (0, 0, 1/7), ×2, 25 cm⁻¹, 3.9 km/s, 12 ps, 3.9%; branch 2 at q = (1/7, 1/7, 0), ×2, 22 cm⁻¹, 2.6 km/s, 15 ps, 2.7%; branch 3 at q = (0, 1/7, 0), ×2, 28 cm⁻¹, 3.6 km/s, 7.4 ps, 2.5%; branch 2 at q = (0, 0, 1/7), ×2, 16 cm⁻¹, 2.6 km/s, 15 ps, 2.3%; branch 3 at q = (1/7, 0, 0), ×2, 36 cm⁻¹, 4.3 km/s, 4.3 ps, 2.0%; branch 3 at q = (1/7, 1/7, 1/7), ×2, 41 cm⁻¹, 4.3 km/s, 4.3 ps, 1.9%; branch 3 at q = (1/7, 1/7, 0), ×2, 36 cm⁻¹, 4.3 km/s, 3.9 ps, 1.9%; branch 3 at q = (1/7, 0, 1/7), ×2, 38 cm⁻¹, 4.2 km/s, 4.3 ps, 1.9%. The modes nearest Γ also stand for the longer waves that the mesh misses, so their shares, and those of the lowest frequencies, depend on the mesh. The four-phonon rates are sampled at random, so the lifetime and share of a mode that is scattered mostly that way can be far off.", "It would be 11% higher without four-phonon scattering, the same with one isotope of each element, and the same by relaxation times. Tunnelling between modes gives 48% of it, or 0.47 W/(m K), which is left out of the shares of the heat above. Our own correction for the longest sound waves, which phono3py's mesh samples poorly, gives 9% of the conductivity. In grains of 100 nm, whose walls scatter every phonon, it is 0.91 W/(m K), or 94% as much. That includes 0.47 W/(m K) of tunnelling, which was calculated again with the walls' scattering added to the modes' widths. Of the heat in those grains, tunnelling aside, half is carried below 41 cm⁻¹ and nine tenths below 144, and the lowest three branches carry 72%. With tunnelling, the conductivity within such a grain is 1.02 W/(m K) along a, 0.87 along b and 0.95 along c. Tunnelling isn't calculated again for the mean values without four-phonon scattering and with one isotope of each element, but is held at 0.47 W/(m K).", "By the fitted force constants, the lowest optical mode at Γ is 67 cm⁻¹, with 39% of its kinetic energy on Se (23% on Se2 and 16% on Se1), 35% on O (12% on O4 and 11% on O6), 13% on Mn and 11% on Sm; and the lowest mode of the waves that double the cell, at q = (0, 1/2, 0), is 34 cm⁻¹, with 33% of its kinetic energy on Sm, 29% on Se (25% on Se2), 16% on O and 15% on Mn. Under 40 cm⁻¹ the fit can be off by tens of cm⁻¹, and can hide a weak instability. A mode can be low because its atoms are heavy, so these shares needn't show which atom is held most loosely.", "At 600 K its phonons are strongly damped. Heat then also shifts their frequencies, which is left out, and can change the value by a third or more. The 4f levels of Sm, which scatter phonons and hold heat in a real crystal, are left out.", "A separate calculation of its harmonic spectrum, by frozen waves, found no imaginary mode at its own wavevectors.", "The remaining notes are on the crystal's structure and ground state.", "The magnetic order is undecided, since the lowest states are too close to rank with confidence.", "The gap depends on the order: in r²SCAN+U and on the same k-points, another state, with opposed spins and no net moment, has a gap that is 0.06 eV wider."]}, "run_times": {"this_property": ["Drawing of randomly displaced supercells: 4 s on 4 vCPUs (Intel Xeon).", "Our DFT code, r²SCAN+U single point, 146 runs (spin-polarised): from 7 s (66 atoms, 2 k-points) to 5.7 min (110 atoms, 2×2×2 k-mesh) on 16 vCPUs, summing to 85 min.", "Our DFT code, PBEsol+U single point, 2 runs (22 atoms, spin-polarised): 22 s (36 k-points) and 33 s (120 k-points) on 16 vCPUs.", "Our DFT code, PBEsol+U relaxation (22 atoms, 36 k-points, spin-polarised, 8 steps): 66 s on 16 vCPUs (AMD EPYC).", "Our DFT code, PBEsol+U single point with band energies, 3 runs (22 atoms, 120 k-points, spin-polarised): from 34 s (bands at 30 k-points) to 2.5 min (bands at 126 k-points) on 16 vCPUs, summing to 4.6 min.", "Our DFT code, PBEsol+U DFPT permittivity and Born charges with their ground state (22 atoms, 36 k-points, 4×4×4 k-mesh for the field's response in a reduced basis, spin-polarised): 6.8 min on 16 vCPUs (Intel Xeon).", "phono3py and FourPhonon, phonon Boltzmann transport with three-phonon scattering and randomly sampled four-phonon processes, after a fit of force constants to given forces (22 atoms, 343 three-phonon q-points): 18 min on 16 vCPUs (Intel Xeon).", "Together these used 31 vCPU-hours."]}}